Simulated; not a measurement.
{"formula": "C6H6BClO2", "space_group": "P2_1/c", "property": "band gap", "method": {"name": "HSE06, without phonons or spin–orbit coupling, but for the values that name the coupling", "program": "dft", "known_error": "In our tests on crystals of molecules or rare-gas atoms, HSE06's gap was 2 to 4.6 eV narrower than our G₀W₀'s and 3.8 narrower than one measured band gap, though 0.3 above one edge of absorption."}, "notes": ["Coordinates of k are in the reciprocal axes of the conventional cell."], "caution": "The crystal's structure or ground state is in some doubt; see the notes after the results.", "structure": {"cell": {"a": 13.762, "b": 5.995, "c": 8.552, "beta": 99.07}, "sites": [["C", "4e", 0.1491, 0.1569, 0.2277], ["C", "4e", 0.1544, 0.5531, 0.6606], ["C", "4e", 0.2195, 0.2296, 0.3517], ["C", "4e", 0.2334, 0.6895, 0.7179], ["C", "4e", 0.2969, 0.0887, 0.4091], ["C", "4e", 0.3061, 0.6225, 0.8429], ["H", "4e", 0.0978, 0.6078, 0.5656], ["H", "4e", 0.2134, 0.1063, 0.9019], ["H", "4e", 0.238, 0.6472, 0.1649], ["H", "4e", 0.3514, 0.1469, 0.5063], ["H", "4e", 0.4306, 0.6597, 0.1257], ["H", "4e", 0.4653, 0.0539, 0.8575], ["B", "4e", 0.3932, 0.7182, 0.4033], ["O", "4e", 0.415, 0.5505, 0.3054], ["O", "4e", 0.4511, 0.7364, 0.5482], ["Cl", "4e", 0.0528, 0.1662, 0.6547]], "relaxed_in": "r²SCAN+rVV10", "starting_structure": "a measured one from the Crystallography Open Database"}, "values": {"band_gap_eV": 4.71, "gap_type": "direct", "valence_top_at": "zone-boundary point k = (0.5, 0, 0)", "conduction_bottom_at": "zone-boundary point k = (0.5, 0, 0)", "least_direct_gap_eV": 4.71, "band_gap_with_spin_orbit_eV": 4.71}, "ground_state": {"method": "r²SCAN+rVV10", "program": "dft", "energy_above_hull_meV_per_atom": 185, "band_gap_eV": 3.96, "magnetic_order": "none"}, "notes_on_the_results": {"notes": ["Spin–orbit coupling doesn't change the gap in r²SCAN on this structure, and so is taken not to change HSE06's.", "The remaining notes are on the crystal's structure and ground state.", "Its volume ends 8% smaller and its cell's a ends 6% shorter than in the measured structure from which it began. The calculation leaves out thermal and zero-point expansion."]}, "run_times": {"this_property": ["HSE06 single point with band energies (64 atoms, 8 k-points, bands at 4 k-points): 22 s on 16 vCPUs (AMD EPYC).", "r²SCAN single point, 2 runs (64 atoms): 10 s (18 k-points) and 18 s (60 k-points) on 16 vCPUs (Intel Xeon).", "r²SCAN single point with band energies, 2 runs (64 atoms, 18 k-points): 10 s (bands at 5 k-points) and 34 s (bands at 43 k-points) on 16 vCPUs (Intel Xeon).", "r²SCAN+SOC single point with band energies (64 atoms, 18 k-points, with a search for the band edges over many further k-points): 62 s on 16 vCPUs (Intel Xeon).", "Together these used 42 vCPU-minutes.", "Of these, the runs added for a study of the band edges with spin–orbit coupling (methods run: r²SCAN, r²SCAN+SOC) used 36 vCPU-minutes.", "A calculation may also rest on runs that weren't added for it."]}}